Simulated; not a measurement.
{"formula": "MgSnN2", "space_group": "Pna2_1", "property": "point defect", "of": {"defect": "Al on Sn's site"}, "method": {"name": "HSE06 supercell at one k-point, with the atoms held where r²SCAN left them after a search in PBEsol, and corrected for its size", "program": "VASP 6.6.1, with our DFT code for the band gap and the permittivities, and pydefect 0.10.1 for the correction", "known_error": "Only two deep acceptors' levels were checked, which were 0.06 and 0.13 eV deeper than measured; it binds localised holes less deeply than our study in r²SCAN, by up to 2 eV in the widest gaps."}, "notes": ["Charges from +1 to −1 were calculated, in a supercell of 64 atoms whose images lie 10.6 Å apart. There, at one mean-value k-point, away from Γ, VASP relaxed ten defect structures with PBEsol, and then, with r²SCAN, the best at each charge that the defect held. A relaxation stops, often at its first step in the second functional, once it is predicted to gain under 4 meV more in the first or 8 meV in the second, and that gain is counted. One that runs out of steps may have up to 50 meV left. The size correction (after Kumagai and Oba) uses a static permittivity of 8.8 to 10.4 by axis.", "Only the nearest neighbours are listed, so longer bonds may be left out.", "The remaining notes are on the crystal's structure and ground state.", "The gap in r²SCAN is typically 20 to 30% too narrow, by our tests."], "values": {"host_band_gap_eV": 2.27, "stable_charges": [0, -1], "further_charges_may_be_stable": true, "transition_levels": [{"charges": "0/-1", "above_valence_band_eV": 0.5, "below_conduction_band_eV": 1.77}]}, "structure": {"cell": {"a": 5.913, "b": 6.878, "c": 5.477}, "sites": [["Mg", "4a", 0.0831, 0.1246, 0], ["Sn", "4a", 0.0834, 0.6257, 0.0029], ["N", "4a", 0.0788, 0.6221, 0.382], ["N", "4a", 0.0852, 0.1276, 0.3843]], "relaxed_in": "r²SCAN", "starting_structure": "a calculated one from the Materials Project"}, "ground_state": {"method": "r²SCAN", "program": "our DFT code", "energy_above_hull_meV_per_atom": 0, "magnetic_order": "none"}, "notes_on_the_results": {"notes": ["VASP then ran HSE06 on two of the defect's structures and on the perfect cell, with the atoms held. Those are the states that were stable in r²SCAN or might become so, and the hybrid hasn't tested any other charge. The valence-band top is the perfect cell's highest level, moved by r²SCAN's step from its k-point to the true top, and the gap of 2.3 eV is HSE06's by our DFT code. These values leave out spin–orbit coupling, which hardly changes the ground state's gap.", "As the Fermi level rises through the gap, the defect's charge goes from 0 to −1. (0/−1) lies 0.50 eV above the valence-band top and 1.77 eV below the conduction-band bottom. No positive state was found to be stable in the gap (but no starting structure put a second hole into the first one's distortion).", "Counting from the valence-band top, the study from r²SCAN's energies, in the same gap, has (0/−1) at 0.67 eV. That study's energy at a charge of 0 isn't plain r²SCAN's, whose self-interaction tends to spread a carrier. The trapped hole's energy is taken from its orbital, as calculated in the same structure without that carrier.", "At a charge of −1, it has 4 N at 1.92 Å, where Sn had 4 N at 2.07 Å. At a charge of 0, with one unpaired electron and 58% of the atoms' spin on one N, it has 4 N at 1.89 to 1.94 Å, where Sn had 4 N at 2.07 Å.", "With self-interaction taken out, the study in r²SCAN traps a hole 0.67 eV from the valence-band top, at a charge of 0. Methods can differ by half an eV or more on such a carrier, even on one structure."]}, "run_times": {"this_property": ["Our DFT code, r²SCAN single point (16 atoms, 48 k-points): 25 s on 4 vCPUs (AMD EPYC 7R43).", "Our DFT code, HSE06 single point (16 atoms, 54 k-points): 64 s on 16 vCPUs (Intel Xeon).", "Our DFT code, r²SCAN single point with band energies (16 atoms, 108 k-points, bands at 4 k-points): 27 s on 4 vCPUs (Intel Xeon Platinum 8488C).", "Our DFT code, r²SCAN DFPT Γ-point phonons, permittivity and Born charges with their ground state (16 atoms, 72 k-points, 294-point k-mesh for the density and further k-points of its own for the field's response): 64 s on 16 vCPUs (AMD EPYC).", "pydefect, finite-size charge corrections, 14 runs: 2 s each on 4 vCPUs, summing to 28 s.", "Its runs, timed or not, include those on the perfect crystal, and the semilocal search for the defect's structures."]}}